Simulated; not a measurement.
{"formula": "YNi2Zn10", "space_group": "Fmmm", "property": "Bader charges", "method": {"name": "r²SCAN, with Bader's analysis of the density", "program": "our DFT code", "known_error": "In our tests on over 100 crystals, our DFT code's and VASP's mean charges of an element differed by 0.01 e in the median, and by about 0.3 e at most, in perchlorates, where our DFT code's match a calculation with all the electrons."}, "notes": ["Sites are numbered by element in the order of the structure's list, and are given only where an element's atoms differ by 0.05 e or more.", "A Bader charge is not an oxidation state: in a salt it's usually smaller, and in an alloy it also counts how the atoms share the space.", "Our own script averages the atoms' charges, and gives any maximum of the density on a bond between two like atoms of a non-metal or metalloid to those atoms.", "Electrons between the atoms, as in an electride, count as an atom's unless the density has a maximum there."], "values": {"mean_charges_e": {"Y": 1.66, "Ni": -0.4, "Zn": -0.09}, "charges_of_unlike_sites_e": {"Zn1": -0.2, "Zn2": -0.11, "Zn3": 0.0}, "mean_basin_volumes_Å3": {"Y": 15.4, "Ni": 13.1, "Zn": 14.6}}, "structure": {"cell": {"a": 4.97, "b": 12.304, "c": 12.285}, "sites": [["Y", "4a", 0, 0, 0], ["Ni", "8e", 0.25, 0.25, 0], ["Zn", "8d", 0.25, 0, 0.25], ["Zn", "16m", 0, 0.1133, 0.3941], ["Zn", "16m", 0, 0.181, 0.1671]], "relaxed_in": "r²SCAN", "starting_structure": "a calculated one from the Alexandria database"}, "ground_state": {"method": "r²SCAN", "program": "our DFT code", "energy_above_hull_meV_per_atom": 43, "magnetic_order": "none"}, "run_times": {"this_property": ["Our DFT code, r²SCAN single point with Bader charges (13 atoms, 500 k-points): 19 s on 16 vCPUs (AMD EPYC)."]}}